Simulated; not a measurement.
{"material": "amorphous Si₃N₄", "defect": "Nb in place of Si", "method": "These results are calculated by density functional theory, in the hybrid HSE06 unless a key names another functional. The film is modelled by 6 periodic cells, with no surface, which were chosen from 32 for a low energy, a wide gap and few dangling bonds. First learned NEP potentials quenched them from the melt at about 20 K/ps and a chosen density, with springs against gas molecules, and the learned PET-MAD-S 1.6 annealed those. r²SCAN then aged each by keeping whichever of over 100 local disturbances lowered it, and r²SCAN+rVV10 relaxed it to zero stress. Plain r²SCAN then relaxed its atoms once more. Each site is a random Si atom of a cell. The film only relaxes about the defect, and isn't melted or annealed with it, so an impurity that was there during growth may be bonded otherwise. Our plane-wave PAW DFT code relaxed each charge at fixed volume and spin, first in r²SCAN (500 eV) from distorted starts and from the neighbouring charges' structures, and then in HSE06 (450 eV) from the best of those, at Γ. Spin–orbit coupling and zero-point motion are left out. Charged cells have Kumagai and Oba's correction, and vertical levels that of Gake et al., both in our own code, with the film's dielectric constants from perturbation theory in r²SCAN, at Γ in one to three of its cells.", "known_error": "In our tests, mostly on vacancies, H and main-group guests in oxides and nitrides, a site's thermodynamic level in HSE06 moved by 0.05 eV in VASP at the same structures (root mean square), by 0.2 in a cell four times as large, and by 0.2 with 60% more starts, which moved a mean of six sites by 0.1. Most hardly moved, and a few by 1 eV or more. Those starts moved HSE06's vertical levels by 0.4 eV, and formation energies in both HSE06 and r²SCAN by 0.2, apart from two sites in Si₃N₄. Where we compared them, HSE06's gaps of such cells lay from about 1.5 eV under measured ones (SiO₂ and AlN) to about 1 over (Nb₂O₅), so whether a level near an edge is in a real film's gap isn't settled.", "check_against_measurements": "We found no measured level of an identified defect in an amorphous nitride. In HSE06, eleven vertical levels in amorphous oxides were 0.9 eV from measured absorption, photoemission and detrapping energies (root mean square), which misses our bar of 0.6, though an absorption also has the attraction that these leave out. The error in a change was 1.2 eV, against 2.1 for predicting none. HSE06's thermodynamic levels in two silicate glasses failed against redox potentials in melts: under 80% of pairs were in order, and changes were worse than predicting none. A melt compensates each charge and these cells don't, and the errors follow the defect's charge, by about 1 eV for each unit.", "definitions": "A level is the Fermi level at which two relaxed charges are equal in energy, whatever barrier lies between them. A vertical level keeps the atoms of its first charge, and has no attraction between electron and hole. Each method's edges are its own highest filled and lowest empty levels of the same cell with nothing added. They can be tail states, and they and the film's own traps can lie on the miscoordinated atoms that a fast quench leaves. U is the level at which a charge gains an electron less that at which it loses one. It is given only at sites where every carrier is on or beside the defect, and the spin on the Nb changes in both steps with no bond between anions made or broken, so its mean needn't be the difference of the mean levels. A carrier counts as spread if under about half of it lies in a sphere of 15 atoms' volume. So small a cell can't hold a shallow, hydrogen-like state. A state with no unpaired electron is spin-restricted. Each method has its own state of each charge, which is the lowest that it found, except that one with a spread carrier has to be 0.7 eV lower to count, and one with a carrier trapped elsewhere 0.5 eV. Charges that weren't tried can be lower, as the film itself can trap further carriers. A bond is any contact within 0.45 Å of the covalent radii's sum that no third atom bridges at over 80°. Formation energies have the Fermi level at the method's own valence edge, and exchange atoms with bcc Nb and Si. They leave out what the glass itself gained, where undoing the defect shows a gain. If the Nb held all the change, its formal valence would be the charge plus 4. An atom's spin or share is that in its Voronoi cell.", "charges_tried": ["+1", "0", "−1"], "site": "6 of 6", "place_angstrom": [11.19, 2.34, 3.77], "bonds_of_the_Si_that_was_there_in_r2scan": "N at 1.69, N at 1.73, N at 1.74, N at 1.80 Å", "the_host_cells_atoms_by_number_of_bonds_in_r2scan": {"N": {"2": 1, "3": 60, "4": 3}, "Si": {"4": 46, "5": 2}}, "structure_before_relaxing_made_from_the_r2scan_host": {"lattice_angstrom": [[10.866, -0.088, 0.295], [-0.088, 10.494, 0.04], [0.295, 0.04, 10.724]], "positions_angstrom": {"N1": [0.56, 8.47, 8.02], "N2": [6.77, 1.31, 4.65], "N3": [5.46, 4.02, 6.15], "N4": [11.08, 0.32, 6.67], "N5": [6.6, 5.44, 7.87], "N6": [0.58, 2.93, 6.94], "N7": [1.44, 10.17, 0.39], "N8": [7.88, 6.0, 10.3], "N9": [8.5, 2.17, 2.71], "N10": [9.16, 0.1, 4.57], "N11": [7.4, 5.54, 5.11], "N12": [8.8, 4.0, 6.97], "N13": [10.14, 1.67, 0.5], "N14": [2.56, 9.46, 6.2], "N15": [0.53, 8.18, 5.36], "N16": [10.78, 8.97, 2.85], "N17": [2.85, 3.93, 5.92], "N18": [7.27, 5.29, 2.46], "N19": [3.77, 9.6, 8.88], "N20": [6.74, 8.08, 8.52], "N21": [9.9, 2.83, 4.82], "N22": [2.49, 5.02, 10.79], "N23": [3.82, 8.86, 0.98], "N24": [2.73, 0.16, 2.77], "N25": [8.17, 10.1, 2.03], "N26": [4.64, 6.51, 2.17], "N27": [5.17, 9.72, 3.69], "N28": [9.37, 2.07, 8.68], "N29": [5.74, 4.02, 1.01], "N30": [5.74, 1.39, 2.04], "N31": [5.2, 10.49, 7.02], "N32": [3.22, 2.82, 1.86], "N33": [2.08, 2.42, 10.16], "N34": [2.97, 1.57, 7.5], "N35": [4.16, 4.04, 8.75], "N36": [0.48, 3.46, 2.01], "N37": [10.99, 0.88, 2.86], "N38": [0.36, 0.39, 8.91], "N39": [8.87, 3.8, 0.54], "N40": [10.94, 6.4, 10.22], "N41": [3.0, 8.14, 3.52], "N42": [2.31, 6.0, 8.01], "N43": [2.71, 6.46, 5.18], "N44": [4.73, 4.79, 3.91], "N45": [5.19, 7.09, 4.96], "N46": [8.89, 6.88, 6.83], "N47": [2.33, 7.55, 10.11], "N48": [9.02, 7.32, 1.6], "N49": [9.65, 6.61, 4.09], "N50": [7.03, 9.1, 5.88], "N51": [7.68, 1.71, 10.8], "N52": [6.64, 2.66, 8.36], "N53": [9.05, 9.47, 7.54], "N54": [0.88, 6.53, 1.98], "N55": [0.31, 5.39, 5.89], "N56": [9.08, 8.6, 9.98], "N57": [6.46, 8.27, 0.68], "N58": [6.57, 10.36, 9.38], "N59": [4.82, 1.87, 10.21], "N60": [4.96, 6.52, 9.99], "N61": [7.26, 7.85, 3.43], "N62": [4.25, 1.96, 4.33], "N63": [1.7, 2.18, 4.42], "N64": [8.2, 1.24, 6.52], "Si65": [0.89, 9.34, 6.56], "Si66": [2.95, 9.13, 10.43], "Si67": [10.32, 6.74, 5.67], "Si68": [1.88, 3.47, 0.88], "Si69": [6.73, 0.32, 6.06], "Si70": [2.07, 5.41, 6.33], "Si71": [3.76, 9.37, 2.68], "Si72": [5.75, 5.49, 5.22], "Si73": [10.85, 1.45, 8.01], "Si74": [4.27, 3.53, 5.05], "Si75": [6.41, 1.53, 9.67], "Si76": [9.79, 2.87, 1.7], "Si77": [5.62, 3.99, 7.84], "Si78": [1.17, 6.35, 0.41], "Si79": [3.48, 2.45, 9.13], "Si80": [1.11, 10.22, 2.11], "Si81": [9.62, 10.22, 3.07], "Si82": [3.46, 5.54, 9.41], "Si83": [9.39, 6.96, 10.65], "Si84": [1.24, 7.14, 8.8], "Si85": [5.44, 9.52, 8.44], "Si86": [6.53, 6.42, 9.26], "Si87": [8.01, 6.3, 3.68], "Si88": [8.48, 1.75, 4.43], "Si89": [5.54, 5.07, 2.37], "Si90": [2.92, 1.78, 3.28], "Si91": [7.44, 4.7, 0.83], "Si92": [7.69, 8.43, 1.91], "Si93": [6.12, 8.46, 4.52], "Si94": [4.84, 7.47, 0.77], "Si95": [7.95, 5.44, 6.74], "Si96": [9.18, 2.37, 10.31], "Si97": [10.43, 7.3, 2.68], "Si98": [4.79, 2.54, 1.08], "Si99": [10.35, 3.78, 6.24], "Si100": [3.87, 6.66, 3.83], "Si101": [8.17, 2.56, 7.61], "Si102": [7.41, 8.99, 9.97], "Si103": [7.93, 8.29, 7.11], "Si104": [7.45, 1.14, 1.7], "Si105": [10.16, 9.35, 8.9], "Si106": [2.25, 8.09, 5.03], "Si107": [3.48, 10.44, 7.3], "Si108": [5.49, 0.96, 3.66], "Si109": [2.04, 2.47, 6.17], "Si110": [0.99, 1.05, 10.33], "Si111": [9.46, 0.06, 6.2], "Nb112": [11.19, 2.34, 3.77]}}, "gap_in_hse06_ev": 3.91, "gap_in_r2scan_ev": 3.02, "levels": [{"charges": "+1/0", "above_valence_edge_in_hse06_ev": 1.99, "below_conduction_edge_in_hse06_ev": 1.92, "above_valence_edge_in_r2scan_ev": 1.39}, {"charges": "0/−1", "above_valence_edge_in_hse06_ev": 2.7, "below_conduction_edge_in_hse06_ev": 1.22, "above_valence_edge_in_r2scan_ev": 2.1}], "vertical_levels": [{"from_charge": "+1", "to_charge": "0", "above_valence_edge_in_hse06_ev": 2.7, "below_conduction_edge_in_hse06_ev": 1.21}, {"from_charge": "0", "to_charge": "+1", "above_valence_edge_in_hse06_ev": 1.16, "below_conduction_edge_in_hse06_ev": 2.76}, {"from_charge": "0", "to_charge": "−1", "above_valence_edge_in_hse06_ev": 3.66, "below_conduction_edge_in_hse06_ev": 0.25}, {"from_charge": "−1", "to_charge": "0", "above_valence_edge_in_hse06_ev": 1.26, "below_conduction_edge_in_hse06_ev": 2.65}], "u_by_charge_in_hse06_ev": {"0": 0.7}, "states_in_hse06": [{"charge": "+1", "unpaired_electrons": 0, "lowest_of_the_charges_tried_at_fermi_levels": "below 1.99 eV", "formation_energy_in_r2scan_ev": 0.79, "correction_included_in_hse06_ev": 0.38, "bonds_of_the_added_Nb": "N at 1.86, N at 1.92, N at 1.94, N at 2.01, N at 2.63, N at 2.71 Å", "unpaired_electrons_tried_in_either_method": [0], "starts": {"HSE06": 1, "r²SCAN": 7}, "largest_force_ev_per_angstrom": 0.028, "relaxed_positions_of_atoms_that_moved_over_0.15_angstrom": {"N10": [9.38, 0.35, 4.52], "N12": [8.79, 4.07, 7.15], "N21": [9.68, 3.01, 4.98], "N37": [11.04, 0.8, 2.58], "N63": [1.72, 2.01, 4.53], "Si80": [1.16, 10.1, 2.03], "Si99": [10.32, 3.86, 6.41], "Nb112": [11.05, 2.26, 3.83]}}, {"charge": "0", "unpaired_electrons": 1, "carriers": "on or beside the defect", "lowest_of_the_charges_tried_at_fermi_levels": "above 1.99 eV and below 2.70 eV", "formation_energy_in_r2scan_ev": 2.18, "bonds_of_the_added_Nb": "N at 1.92, N at 1.95, N at 2.00, N at 2.06, N at 2.65, N at 2.70 Å", "atoms_with_most_spin": [{"atom": "Nb112", "spin": 0.5}, {"atom": "N63", "spin": 0.12, "from_the_added_atom_angstrom": 1.9, "bonds": "Si at 1.75, Si at 1.76, Nb at 1.95 Å"}, {"atom": "Si90", "spin": 0.12, "from_the_added_atom_angstrom": 2.7, "bonds": "N at 1.74, N at 1.74, N at 1.75, N at 1.81 Å"}], "unpaired_electrons_tried_in_either_method": [1], "starts": {"HSE06": 1, "r²SCAN": 9}, "largest_force_ev_per_angstrom": 0.03, "relaxed_positions_of_atoms_that_moved_over_0.15_angstrom": {"N10": [9.38, 0.32, 4.52], "N12": [8.79, 4.07, 7.17], "N21": [9.72, 3.02, 5.0], "N36": [0.47, 3.54, 1.88], "N37": [11.03, 0.77, 2.51], "N63": [1.75, 1.93, 4.63], "Si76": [9.81, 2.97, 1.58], "Si80": [1.17, 10.08, 2.02], "Si99": [10.32, 3.84, 6.41], "Nb112": [11.08, 2.2, 3.78]}}, {"charge": "−1", "unpaired_electrons": 0, "carriers": "on or beside the defect", "lowest_of_the_charges_tried_at_fermi_levels": "above 2.70 eV", "formation_energy_in_r2scan_ev": 4.28, "correction_included_in_hse06_ev": 0.04, "bonds_of_the_added_Nb": "N at 1.83, N at 1.93, N at 2.09, N at 2.23, Si at 2.44, N at 2.75 Å", "other_minima": [{"uncorrected_energy_over_this_in_hse06_ev": 0.09, "unpaired_electrons": 2}, {"uncorrected_energy_over_this_in_hse06_ev": 0.23, "unpaired_electrons": 0}], "unpaired_electrons_tried_in_either_method": [0, 2], "starts": {"HSE06": 3, "r²SCAN": 15}, "largest_force_ev_per_angstrom": 0.026, "relaxed_positions_of_atoms_that_moved_over_0.15_angstrom": {"N4": [10.97, 0.25, 6.87], "N6": [0.58, 2.96, 7.17], "N10": [9.37, 0.3, 4.56], "N12": [8.79, 4.06, 7.16], "N17": [2.71, 3.88, 5.82], "N21": [9.79, 3.01, 4.99], "N32": [3.35, 2.93, 1.71], "N34": [3.03, 1.56, 7.64], "N37": [11.08, 0.77, 2.57], "N62": [4.17, 2.01, 4.21], "N63": [1.59, 1.57, 5.02], "Si80": [1.19, 10.08, 2.04], "Si90": [2.84, 1.89, 3.04], "Si99": [10.33, 3.81, 6.42], "Si109": [2.04, 2.41, 6.4], "Nb112": [11.37, 2.08, 3.97]}}]}